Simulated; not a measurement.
{"formula": "Ag3NiPd3O8", "space_group": "C2/m", "property": "band gap", "method": {"name": "HSE06, without phonons or spin–orbit coupling", "program": "dft", "known_error": "In our tests HSE06 left no gap in two magnets that are measured to have one of about 1 eV or more."}, "notes": ["The calculation keeps the crystal's symmetry, so it could miss a gap that needs orbitals or charges to order, or atoms to pair.", "The remaining notes are on the crystal's structure and ground state.", "r²SCAN+U can choose the wrong magnetic order, or give one to a crystal that really has none."], "caution": "Some of these results are doubtful; see the notes after them.", "values": {"band_gap_eV": 0.0, "sizes_of_the_largest_moments_within_atomic_spheres_μB": {"Ni": 1.7, "Pd": 0.33}}, "structure": {"cell": {"a": 10.59, "b": 6.074, "c": 6.277, "beta": 113.9}, "sites": [["Ag", "2a", 0, 0, 0], ["Ag", "4e", 0.25, 0.25, 0], ["Ni", "2c", 0, 0, 0.5], ["Pd", "2d", 0, 0.5, 0.5], ["Pd", "4f", 0.25, 0.25, 0.5], ["O", "4i", 0.2138, 0, 0.6918], ["O", "4i", 0.2926, 0, 0.3141], ["O", "8j", 0.0425, 0.2491, 0.3188]], "relaxed_in": "r²SCAN+U (U = 2.4 eV on Ni)", "starting_structure": "a calculated one from the Alexandria database"}, "ground_state": {"method": "r²SCAN+U", "program": "dft", "energy_above_hull_meV_per_atom": 113, "band_gap_eV": 0.0, "magnetic_order": "ferromagnetic", "kind_of_order_is_decided_in_this_method": false}, "notes_on_the_results": {"notes": ["It isn't counted as a half-metal in HSE06: the majority spin has a gap of 1.00 eV, but the Fermi level lies at or beyond its upper edge.", "HSE06's run for the gap ends with other moments than the ground state's: the net moment per formula unit goes from 1.87 to 1.00 μB and some moments are opposed to the others.", "The remaining notes are on the crystal's structure and ground state.", "The magnetic order is undecided, since the lowest states are too close to rank with confidence.", "The crystal comes out as a metal with its U, which suits insulators: a U favours moments, and an order of charges or orbitals that would open a gap can be missed."]}, "run_times": {"this_property": ["HSE06 single point with band energies, 2 runs (15 atoms, 100 k-points, bands at 9 k-points, spin-polarised): 72 s to 4.7 min each on 16 vCPUs.", "PBEsol+U single point, 2 runs (15 atoms, 16 k-points, spin-polarised): 12 to 16 s each on 4 vCPUs (Intel Xeon).", "PBEsol+U search for the lowest filling of the orbitals (15 atoms, 16 k-points, spin-polarised, light settings): 71 s on 4 vCPUs (Intel Xeon).", "Together these used 1.7 vCPU-hours."]}}